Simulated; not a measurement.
{"formula": "AgCrGeSe3", "space_group": "Cmcm", "property": "infrared spectrum", "method": {"name": "r²SCAN, from the harmonic vibrations at Γ and the Born charges, with those charges from Berry phases, and with the electronic permittivity in PBEsol+U (U = 2.8 eV on Cr)", "program": "dft", "known_error": "In our tests of r²SCAN on 200 measured infrared and Raman lines of 41 crystals, half of the frequencies were within 1.6% and nine in ten within 7%, soft ones worst, but no intensity was compared with a measurement; none of those tests was on a magnet."}, "notes": ["By symmetry, the optical modes are 5Ag + 4B1g + B2g + 5B3g, seen in Raman spectra alone; 6B1u + 6B2u + 4B3u, seen in infrared spectra alone; and 2Au, seen in neither.", "Only a few kinds of bond are examined in naming a mode's motion, so it may also stretch others.", "The lines are at their harmonic, transverse frequencies, and a negative one is imaginary. Stability away from Γ wasn't calculated. Intensities are areas, averaged over directions and for a mole of the formula as it's written. A relative one has the largest as 100, and is null where symmetry forbids the line. Brackets give the direction of the field that is absorbed. Only the main shares of the kinetic energy are given.", "The remaining notes are on the crystal's structure and ground state.", "r²SCAN can choose the wrong magnetic order, or give one to a crystal that really has none."], "caution": "Some of these results are doubtful; see the notes after them.", "values": {"infrared_active_lines": 16, "strongest_line_cm-1": null, "as_calculated_for_the_unstable_structure": {"strongest_line_cm-1": 220, "its_intensity_km_per_mol": 318, "total_intensity_km_per_mol": 1307, "highest_polar_longitudinal_frequency_cm-1": 286, "lines": [{"frequency_cm-1": -22, "symmetry": "B1u (∥ c)", "relative_intensity": 59, "raman_active": false, "kinetic_energy": "Ge 50%, Se 31%, Cr 16%"}, {"frequency_cm-1": 35, "symmetry": "B1g", "relative_intensity": null, "raman_active": true, "kinetic_energy": "Ag 99%"}, {"frequency_cm-1": 37, "symmetry": "B3u (∥ a)", "relative_intensity": 3, "raman_active": false, "kinetic_energy": "Ag 75%, Se 18%"}, {"frequency_cm-1": 55, "symmetry": "Ag", "relative_intensity": null, "raman_active": true, "kinetic_energy": "Ag 77%"}, {"frequency_cm-1": 55, "symmetry": "B3g", "relative_intensity": null, "raman_active": true, "kinetic_energy": "Ge 50%, Ag 27%, Se 23%"}, {"frequency_cm-1": 61, "symmetry": "Au", "relative_intensity": null, "raman_active": false, "kinetic_energy": "Se 79%, Cr 21%"}, {"frequency_cm-1": 67, "symmetry": "B1g", "relative_intensity": null, "raman_active": true, "kinetic_energy": "Ge 50%, Se 49%"}, {"frequency_cm-1": 77, "symmetry": "B2u (∥ b)", "relative_intensity": 6, "raman_active": false, "kinetic_energy": "Ag 72%, Se 22%"}, {"frequency_cm-1": 77, "symmetry": "B3u (∥ a)", "relative_intensity": 1, "raman_active": false, "kinetic_energy": "Se 54%, Ge 37%"}, {"frequency_cm-1": 81, "symmetry": "B1u (∥ c)", "relative_intensity": 51, "raman_active": false, "kinetic_energy": "Se 56%, Ge 31%"}, {"frequency_cm-1": 101, "symmetry": "Ag", "relative_intensity": null, "raman_active": true, "kinetic_energy": "Se 50%, Ge 31%, Ag 19%"}, {"frequency_cm-1": 102, "symmetry": "B3g", "relative_intensity": null, "raman_active": true, "kinetic_energy": "Ge 50%, Ag 27%, Se 24%"}, {"frequency_cm-1": 105, "symmetry": "B2u (∥ b)", "relative_intensity": 7, "raman_active": false, "kinetic_energy": "Se 60%, Ge 26%"}, {"frequency_cm-1": 128, "symmetry": "B1u (∥ c)", "relative_intensity": 0, "raman_active": false, "kinetic_energy": "Se 44%, Ag 40%"}, {"frequency_cm-1": 142, "symmetry": "B2g", "relative_intensity": null, "raman_active": true, "kinetic_energy": "Se 100%"}, {"frequency_cm-1": 142, "symmetry": "B1g", "relative_intensity": null, "raman_active": true, "kinetic_energy": "Se 100%"}, {"frequency_cm-1": 152, "symmetry": "B3g", "relative_intensity": null, "raman_active": true, "kinetic_energy": "Se 89%"}, {"frequency_cm-1": 157, "symmetry": "Ag", "relative_intensity": null, "raman_active": true, "kinetic_energy": "Se 96%"}, {"frequency_cm-1": 172, "symmetry": "B1g", "relative_intensity": null, "raman_active": true, "kinetic_energy": "Se 51%, Ge 49%"}, {"frequency_cm-1": 172, "symmetry": "B2u (∥ b)", "relative_intensity": 5, "raman_active": false, "kinetic_energy": "Se 65%, Cr 30%"}, {"frequency_cm-1": 174, "symmetry": "B3g", "relative_intensity": null, "raman_active": true, "kinetic_energy": "Se 91%", "motion": "stretches Cr–Se"}, {"frequency_cm-1": 174, "symmetry": "B3u (∥ a)", "relative_intensity": 26, "raman_active": false, "kinetic_energy": "Se 53%, Ge 47%"}, {"frequency_cm-1": 195, "symmetry": "Ag", "relative_intensity": null, "raman_active": true, "kinetic_energy": "Se 97%", "motion": "stretches Ag–Se"}, {"frequency_cm-1": 208, "symmetry": "B1u (∥ c)", "relative_intensity": 5, "raman_active": false, "kinetic_energy": "Se 57%, Cr 26%, Ag 16%", "motion": "stretches Cr–Se"}, {"frequency_cm-1": 220, "symmetry": "B1u (∥ c)", "relative_intensity": 100, "raman_active": false, "kinetic_energy": "Cr 46%, Se 37%, Ag 17%", "motion": "stretches Cr–Se and Ag–Se"}, {"frequency_cm-1": 224, "symmetry": "B3g", "relative_intensity": null, "raman_active": true, "kinetic_energy": "Se 73%, Ag 26%", "motion": "stretches Ag–Se"}, {"frequency_cm-1": 225, "symmetry": "B2u (∥ b)", "relative_intensity": 23, "raman_active": false, "kinetic_energy": "Se 48%, Cr 40%", "motion": "stretches Cr–Se"}, {"frequency_cm-1": 230, "symmetry": "Ag", "relative_intensity": null, "raman_active": true, "kinetic_energy": "Ge 53%, Se 47%"}, {"frequency_cm-1": 236, "symmetry": "B2u (∥ b)", "relative_intensity": 5, "raman_active": false, "kinetic_energy": "Ge 44%, Se 33%, Cr 23%"}, {"frequency_cm-1": 248, "symmetry": "B3u (∥ a)", "relative_intensity": 87, "raman_active": false, "kinetic_energy": "Cr 76%, Se 24%", "motion": "stretches Cr–Se"}, {"frequency_cm-1": 250, "symmetry": "Au", "relative_intensity": null, "raman_active": false, "kinetic_energy": "Cr 79%, Se 21%", "motion": "stretches Cr–Se"}, {"frequency_cm-1": 281, "symmetry": "B2u (∥ b)", "relative_intensity": 33, "raman_active": false, "kinetic_energy": "Cr 78%, Se 22%", "motion": "stretches Cr–Se"}, {"frequency_cm-1": 282, "symmetry": "B1u (∥ c)", "relative_intensity": 0, "raman_active": false, "kinetic_energy": "Cr 75%, Se 24%", "motion": "stretches Cr–Se"}]}}, "structure": {"cell": {"a": 3.688, "b": 14.066, "c": 10.163}, "sites": [["Ag", "4c", 0, 0.3165, 0.25], ["Cr", "4a", 0, 0, 0], ["Ge", "4c", 0, 0.666, 0.25], ["Se", "4c", 0, 0.0408, 0.25], ["Se", "8f", 0, 0.3772, 0.0157]], "relaxed_in": "r²SCAN", "starting_structure": "a calculated one from the Open Quantum Materials Database"}, "ground_state": {"method": "r²SCAN", "program": "dft", "energy_above_hull_meV_per_atom": 75, "magnetic_order": "antiferromagnetic"}, "notes_on_the_results": {"notes": ["HSE06 gave no electronic permittivity. The response to a field didn't converge with the k-points of our usual mesh, and no finer one was run. So PBEsol stood in for HSE06, with a U of 2.8 eV on Cr. In our tests PBEsol+U's value was 8 to 34% above HSE06's in seven magnets, and 81% in one with a narrow gap, so it doesn't compare well with another crystal's in HSE06.", "The second strongest line, at 248 cm⁻¹, is 87% as strong as the strongest, so a small error could make them change places. No line or strength counts as a value, since the structure is unstable.", "The Born charges, as means over directions and each element's atoms, are 1.15 for Ag, 2.19 for Cr, 2.89 for Ge and −2.08 for Se. A line's dipole needn't follow from the mean Born charges, since their principal values run from 0.75 to 1.59 for Ag, from 0.51 to 3.07 for Cr, from 1.79 to 4.78 for Ge and from −2.79 to −1.47 for Se.", "An imaginary frequency means that in r²SCAN the crystal would distort along that vibration. Moving the atoms along the vibration at 22i cm⁻¹ would lower the space group to Cmc2_1.", "The remaining notes are on the crystal's structure and ground state.", "Without a U, the gap in r²SCAN of a compound with moments on an open d shell can be several times too narrow."]}, "run_times": {"this_property": ["r²SCAN finite-difference Γ-point phonons with their ground state, 2 runs (12 atoms, spin-polarised): 7.9 min (96 k-points) and 35 min (432 k-points) on 16 vCPUs (Intel Xeon).", "r²SCAN single point with Berry-phase polarisation, 16 runs (12 atoms, 400 k-points, spin-polarised): 48 s to 5.9 min each on 16 vCPUs, summing to 34 min.", "HSE06 single point (12 atoms, 48 k-points, spin-polarised): 44 s on 16 vCPUs (AMD EPYC).", "HSE06 DFPT permittivity and Born charges with their ground state (12 atoms, 48 k-points, spin-polarised): 65 min on 32 vCPUs (Intel Xeon).", "PBEsol+U single point (12 atoms, 48 k-points, spin-polarised): 25 s on 4 vCPUs (Intel Xeon).", "PBEsol+U single point (12 atoms, 160 k-points, spin-polarised): 20 s on 16 vCPUs (Intel Xeon).", "PBEsol+U single point with band energies, 6 runs (12 atoms, 160 k-points, spin-polarised): from 15 s (bands at 36 k-points) to 44 s (bands at 141 k-points) on 16 vCPUs (Intel Xeon), summing to 2.4 min.", "PBEsol+U DFPT permittivity and Born charges with their ground state (12 atoms, 160 k-points, further k-points of its own for the field's response, spin-polarised): 5.8 min on 16 vCPUs (Intel Xeon).", "Together these used 58 vCPU-hours."]}}